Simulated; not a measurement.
{"formula": "MnCu4Au5", "space_group": "P4/mmm", "property": "relaxed structure and formation energy", "method": {"name": "r²SCAN", "program": "our DFT code", "known_error": "On magnetic metals in our tests, it missed measured formation enthalpies by 0.08 eV per atom and volumes by 2% on average. Its competing phases and elements may have used any of our builds. Put on one zero, their energies agreed within 0.13 meV per atom in nine of ten, but about one magnetic run in fifty ended in another state."}, "notes": ["The values with spin–orbit coupling rest on a further run, with no atom moved and the spins started along c. All the others leave it out. In our tests on six compounds, our DFT code and VASP differed by 0.01 eV per atom on average in the coupling's effect on the formation energy.", "The hull is built from a list of measured and predicted phases of these elements, in the same method. Most of those were relaxed by a learned potential and then loosely by DFT, which in a few left the potential's cell as it was.", "In our tests the cohesive energies of 22 transition metals missed by 0.4 eV per atom on average, and a compound carries its elements' errors in proportion.", "The states at the Fermi level are averaged over about 0.1 eV.", "A label such as Cu1 counts that element's sites, in the structure's order.", "The formation energy is relative to antiferromagnetic δ-Mn (lower in r²SCAN than its usual form), fcc Cu and fcc Au.", "Our list of phases has no other structure of this formula, so none was compared.", "r²SCAN can give a metal moments that are too large, or that the real one lacks, and can choose the wrong order."], "caution": "Some of these results are doubtful; see the notes after them.", "values": {"formation_energy_eV_per_atom": -0.108, "energy_above_hull_meV_per_atom": 17, "cohesive_energy_eV_per_atom": 3.7, "band_gap_eV": 0.0, "states_at_fermi_level_per_eV_per_atom": 0.3, "unenhanced_sommerfeld_coefficient_mJ_per_K2_per_mol_of_atoms": 0.72, "density_g_per_cm3": 14.42, "volume_Å3_per_atom": 14.9, "magnetic_order": "ferromagnetic", "kind_of_order_is_decided_in_this_method": true, "net_moment_μB_per_formula_unit": 4.36, "formation_energy_with_spin_orbit_eV_per_atom": -0.121, "band_gap_with_spin_orbit_eV": 0.0, "states_at_fermi_level_with_spin_orbit_per_eV_per_atom": 0.31, "dimensions_of_bonding": 3, "is_polar": false, "nearest_neighbours_Å": {"Cu–Au": 2.67, "Mn–Au": 2.75}, "neighbours": {"Mn": "8 Au at 2.75 Å, 2 Cu at 3.07 Å and 4 Mn at 3.17 Å", "Cu1": "8 Au (4 at 2.67 and 4 at 2.69 Å), 1 Cu at 2.89 Å and 1 Mn at 3.07 Å", "Cu2": "8 Au at 2.67 Å and 2 Cu at 2.89 and 2.90 Å", "Au1": "8 Cu at 2.67 Å and 2 Au at 2.89 Å", "Au2": "4 Cu at 2.69 Å, 4 Mn at 2.75 Å and 6 Au (1 at 2.92, 4 at 3.17 and 1 at 3.19 Å)", "Au3": "8 Cu at 2.67 Å and 2 Au at 2.89 and 2.92 Å"}, "lowest_mixture_of_other_formulas": [{"formula": "CuAu", "space_group": "P4/mmm", "share_of_atoms": 0.5, "formation_energy_eV_per_atom": -0.055, "structure_is_from": "the Materials Project"}, {"formula": "MnAu2", "space_group": "I4/mmm", "share_of_atoms": 0.3, "formation_energy_eV_per_atom": -0.299, "structure_is_from": "the Materials Project"}, {"formula": "Cu3Au", "space_group": "Pm-3m", "share_of_atoms": 0.2, "formation_energy_eV_per_atom": -0.041, "structure_is_from": "the Materials Project"}], "energy_above_that_mixture_meV_per_atom": 17}, "structure": {"cell": {"a": 3.172, "c": 14.81}, "sites": [["Mn", "1a", 0, 0, 0], ["Cu", "2g", 0, 0, 0.2073], ["Cu", "2g", 0, 0, 0.4022], ["Au", "1d", 0.5, 0.5, 0.5], ["Au", "2h", 0.5, 0.5, 0.1075], ["Au", "2h", 0.5, 0.5, 0.3047]], "relaxed_in": "r²SCAN", "before_relaxation": {"source": "a calculated one from the Alexandria database", "space_group": "P4/mmm", "cell": {"a": 3.012, "c": 16.91}, "sites": [["Mn", "1a", 0, 0, 0], ["Cu", "2g", 0, 0, 0.2049], ["Cu", "2g", 0, 0, 0.4012], ["Au", "1d", 0.5, 0.5, 0.5], ["Au", "2h", 0.5, 0.5, 0.1048], ["Au", "2h", 0.5, 0.5, 0.3029]]}}, "notes_on_the_results": {"notes": ["DFT reaches this structure both by itself and after a learned potential has taken the relaxation's first steps. No distortion of lower symmetry was looked for, except any that an order of spins or orbitals brings, so the crystal may be unstable against one.", "The crystal's relaxation moved far from the starting structure."]}, "run_times": {"relaxation_and_ground_state": ["The learned potential PET-OMat, first guess at the structure, which DFT may not use (10 atoms): 10 s on 4 vCPUs (AMD EPYC).", "Our DFT code, r²SCAN single point, 10 runs (10 atoms, spin-polarised): from 16 s (64 k-points) to 42 s (576 k-points) on 4 vCPUs (AMD EPYC), summing to 4.1 min.", "Our DFT code, r²SCAN single point, 10 runs (spin-polarised): from 13 s (20 atoms, 162 k-points, light settings) to 1.8 min (40 atoms, 128 k-points, light settings) on 16 vCPUs (AMD EPYC), summing to 5.1 min.", "Our DFT code, r²SCAN relaxation, 4 runs (10 atoms, spin-polarised): from 11 s (288 k-points, 2 steps) to 29 s (288 k-points, 10 steps) on 16 vCPUs (AMD EPYC), summing to 72 s.", "Our DFT code, r²SCAN relaxation, 2 runs (10 atoms, 98 k-points, spin-polarised): 18 s (2 steps) and 27 s (5 steps) on 4 vCPUs (AMD EPYC).", "Our DFT code, r²SCAN single point (20 atoms, 288 k-points, spin-polarised): 3.7 min on 32 vCPUs (AMD EPYC).", "Our DFT code, r²SCAN single point with band energies (10 atoms, 576 k-points, bands at 162 k-points, spin-polarised): 21 s on 16 vCPUs (AMD EPYC).", "Our DFT code, r²SCAN single point with density of states (10 atoms, 162 k-points, 1,296-point k-mesh for the density of states, spin-polarised): 18 s on 16 vCPUs (AMD EPYC).", "Our DFT code, r²SCAN+SOC single point with density of states (10 atoms, 162 k-points, 1,296-point k-mesh for the density of states): 62 s on 16 vCPUs (AMD EPYC).", "Together these used 4.4 vCPU-hours."]}}